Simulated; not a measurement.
{"formula": "PtV3O9", "space_group": "C2/c", "property": "magnetic ground state among collinear orders", "method": {"name": "r²SCAN", "program": "dft", "known_error": "On oxides and halides that come out as metals without a U in our tests, it told rightly whether a magnet has a net moment or is an antiferromagnet in 25 of 44, and gave moments to 32 of 38 that have no magnetic order. Its competing phases and elements may have used any of our builds. Put on one zero, their energies agreed within 0.13 meV per atom in nine of ten, but about one magnetic run in fifty ended in another state."}, "notes": ["The moments are spins alone, and a site's is that within a sphere whose radius is about 0.4 of its atom's shortest bond.", "A label such as V1 counts that element's sites, in the structure's order.", "The values with spin–orbit coupling rest on a further run, with no atom moved and the spins started along c. All the others leave it out.", "The polarisation is averaged over about 0.1 eV.", "Moments that are too large can reverse the polarisation's sign, as they do in iron.", "In our tests r²SCAN made most magnetic metals' net moments too large, a few by over half. A weak moment can be several times too large, and even a large one may not be real.", "Without a U, r²SCAN can turn an insulating oxide or halide with moments into a metal."], "caution": "Some of these results are doubtful; see the notes after them.", "values": {"magnetic_order": "ferromagnetic", "kind_of_order_is_decided_in_this_method": false, "net_moment_μB_per_formula_unit": 0.95, "magnetisation_T": 0.057, "site_moments_μB": {"Pt": 0.22, "V1": 0.15, "V2": 0.19}, "spin_polarisation_at_fermi_level_percent": 55, "with_spin_orbit": {"sizes_of_spin_moments_μB": {"Pt": 0.2, "V": 0.18}, "net_spin_moment_μB_per_formula_unit": 0.96}, "without_it_on_the_same_k_points": {"sizes_of_spin_moments_μB": {"Pt": 0.22, "V": 0.18}, "net_spin_moment_μB_per_formula_unit": 0.98}, "list_of_orders": [{"order": "parallel spins", "energy_meV_per_magnetic_atom": 0}, {"order": "spins opposed in all of the Pt–V2 pairs at 3.54 Å, all of the V2–V2 pairs at 4.33 Å and all of the Pt–Pt pairs at 5.66 Å (0.1 μB on Pt and 0.2 μB on only 2/3 of the V)", "energy_meV_per_magnetic_atom": 2.8}, {"order": "parallel spins on V2 with the smaller V2 opposed (0.1 μB on Pt and 0.2 μB on only 1/3 of the V)", "energy_meV_per_magnetic_atom": 3.0}]}, "structure": {"cell": {"a": 13.905, "b": 7.009, "c": 9.99, "beta": 126.4}, "sites": [["Pt", "4c", 0.25, 0.25, 0], ["V", "4e", 0, 0.4775, 0.25], ["V", "8f", 0.1231, 0.1014, 0.1844], ["O", "4a", 0, 0, 0], ["O", "8f", 0.0761, 0.3291, 0.2015], ["O", "8f", 0.0977, 0.3865, 0.9173], ["O", "8f", 0.1576, 0.035, 0.8458], ["O", "8f", 0.2391, 0.1263, 0.1745]], "relaxed_in": "r²SCAN", "starting_structure": "a calculated one from the Alexandria database"}, "ground_state": {"method": "r²SCAN", "program": "dft", "energy_above_hull_meV_per_atom": 55}, "notes_on_the_results": {"notes": ["The search of orders reached a lower form with another magnetic state, so the kind of order isn't decided.", "By their coarse meshes of k-points, the list's energies can be several meV off.", "The search of magnetic orders also led to another form, with space group P-1 and 16.03 Å³ per atom, which is 14 meV per atom lower, and which the energy above the hull doesn't count. That form has no moments.", "The magnetic order is undecided, since the lowest states are too close to rank with confidence. One of them has opposed spins and no net moment, and the values are for another. The pairs that O bridges at over 140° are V–O–V at 3.41 Å (152°) and 3.51 Å (180°); and Pt–O–V at 3.54 Å (149°).", "This is the lowest state, but for one that is told of below, found from 49 collinear starts. The list's distances and energies, per Pt or V atom, are from rougher runs with fewer k-points, on the structure relaxed from parallel spins. With the two compared states relaxed and with the full k-points, the best other state lies 1.0 meV per Pt or V atom higher. The list leaves out the state without moments, which lies at +4.1.", "The best other state has relaxed into a structure that differs from the ground state's by a strain of up to 0.9% and shifts of up to 0.14 Å. A start with parallel spins that is relaxed from there falls into another state of its spins, and ends in another form, 14 meV per atom below the one whose results are given here. So the difference between the orders holds a change of structure, and isn't only a coupling of the spins.", "The ground state's Fermi level lies about 0.8 eV above a gap of about 0.8 eV, with 2 electrons between them for every 26 atoms. It isn't a half-metal: the minority spin has a gap of 1.48 eV, but the Fermi level lies 0.12 eV above it."]}}